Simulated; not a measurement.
{"formula": "Hf2NbN3", "space_group": "C2/m", "property": "relaxed structure and formation energy", "method": {"name": "r²SCAN", "program": "dft", "known_error": "On compounds other than oxides and halides in our tests, it missed measured formation enthalpies by 0.06 eV per atom and volumes by 1.6% on average. Its competing phases and elements may have used any of our builds. Put on one zero, their energies agreed within 0.13 meV per atom in nine of ten, but about one magnetic run in fifty ended in another state."}, "notes": ["A learned potential took the relaxation's first steps, and DFT finished it. No distortion of lower symmetry was looked for, except any that an order of spins or orbitals brings, so the crystal may be unstable against one.", "The values with spin–orbit coupling rest on a further run, with no atom moved. All the others leave it out.", "The hull is built from a list of measured and predicted phases of these elements, in the same method. Most of those were relaxed by a learned potential and then loosely by DFT, which in a few left the potential's cell as it was.", "In our tests the cohesive energies of 22 transition metals missed by 0.4 eV per atom on average, and a compound carries its elements' errors in proportion.", "The states at the Fermi level are averaged over about 0.1 eV.", "A label such as Hf1 counts that element's sites, in the structure's order.", "The formation energy is relative to hcp Hf, bcc Nb and N₂ molecules.", "Our list of phases has no other structure of this formula, so none was compared."], "values": {"formation_energy_eV_per_atom": -1.652, "energy_above_hull_meV_per_atom": 73, "cohesive_energy_eV_per_atom": 7.24, "band_gap_eV": 0.0, "states_at_fermi_level_per_eV_per_atom": 0.33, "unenhanced_sommerfeld_coefficient_mJ_per_K2_per_mol_of_atoms": 0.77, "density_g_per_cm3": 12.01, "volume_Å3_per_atom": 11.34, "magnetic_order": "none", "formation_energy_with_spin_orbit_eV_per_atom": -1.648, "band_gap_with_spin_orbit_eV": 0.0, "states_at_fermi_level_with_spin_orbit_per_eV_per_atom": 0.33, "dimensions_of_bonding": 3, "is_polar": false, "nearest_neighbours_Å": {"Hf–N": 2.22, "Nb–N": 2.27}, "neighbours": {"Hf1": "6 N (4 at 2.23 and 2 at 2.24 Å), 8 Hf (2 at 3.13, 2 at 3.18 and 4 at 3.20 Å) and 4 Nb at 3.15 Å [HfN₆ octahedron]", "Hf2": "6 N (4 at 2.24 and 2 at 2.25 Å), 6 Nb (4 at 3.16 and 2 at 3.22 Å) and 6 Hf (2 at 3.18 and 4 at 3.19 Å) [HfN₆ octahedron]", "Hf3": "6 N (4 at 2.22 and 2 at 2.23 Å), 8 Hf at 3.13 to 3.24 Å and 4 Nb (2 at 3.18 and 2 at 3.19 Å) [HfN₆ octahedron]", "Nb": "6 N (2 at 2.27, 2 at 2.28 and 2 at 2.30 Å), 3 Nb (1 at 3.08 and 2 at 3.23 Å) and 9 Hf at 3.15 to 3.22 Å [NbN₆ octahedron, angles 88 to 95°]", "N1": "4 Hf (2 at 2.22, 1 at 2.24 and 1 at 2.25 Å) and 2 Nb at 2.27 Å", "N2": "4 Hf (1 at 2.22, 2 at 2.23 and 1 at 2.24 Å) and 2 Nb at 2.28 and 2.30 Å"}, "lowest_mixture_of_other_formulas": [{"formula": "HfN", "space_group": "P6_3/mmc", "share_of_atoms": 0.667, "formation_energy_eV_per_atom": -1.918, "structure_is_from": "OQMD"}, {"formula": "NbN", "space_group": "P-62m", "share_of_atoms": 0.333, "formation_energy_eV_per_atom": -1.338, "structure_is_by_analogy": true}], "energy_above_that_mixture_meV_per_atom": 73}, "structure": {"cell": {"a": 5.524, "b": 9.51, "c": 5.49, "beta": 109.35}, "sites": [["Hf", "2a", 0, 0, 0], ["Hf", "2d", 0, 0.5, 0.5], ["Hf", "4g", 0, 0.3296, 0], ["Nb", "4h", 0, 0.1617, 0.5], ["N", "4i", 0.2609, 0, 0.7617], ["N", "8j", 0.248, 0.3352, 0.755]], "relaxed_in": "r²SCAN", "before_relaxation": {"source": "a calculated one from the Alexandria database", "space_group": "C2/m", "cell": {"a": 5.533, "b": 9.551, "c": 5.527, "beta": 109.46}, "sites": [["Hf", "2a", 0, 0, 0], ["Hf", "2d", 0, 0.5, 0.5], ["Hf", "4g", 0, 0.3298, 0], ["Nb", "4h", 0, 0.1646, 0.5], ["N", "4i", 0.2593, 0, 0.7603], ["N", "8j", 0.2491, 0.3364, 0.7563]]}}, "notes_on_the_results": {"notes": ["Through their 6 N, Hf1 and Hf3 each share edges with 8 Hf and 4 Nb, and corners with 2 Hf (Hf–N–Hf 176 to 178°) and 4 Nb. Through its 6 N, Hf2 shares edges with 6 Hf and 6 Nb, and corners with 6 Hf (Hf–N–Hf 176 to 178°). Through its 6 N, Nb shares edges with 9 Hf and 3 Nb, and corners with 6 Hf.", "The HfN in the mixture lies 39 meV per atom below a measured form, which is in space group Fm-3m (COD 1539063).", "No lower state came from starting with parallel or opposed spins."]}, "run_times": {"relaxation_and_ground_state": ["The learned potential PET-MAD, first guess at the structure, which DFT may not use (12 atoms): 15 s on 4 vCPUs (AMD EPYC).", "r²SCAN single point, 4 runs (12 atoms): from 15 s (80 k-points, spin-polarised) to 17 s (288 k-points, light settings) on 4 vCPUs (AMD EPYC), summing to 64 s.", "r²SCAN single point, 9 runs: from 8 s (12 atoms, 294 k-points, spin-polarised, light settings) to 26 s (24 atoms, 144 k-points, spin-polarised, light settings) on 16 vCPUs (AMD EPYC), summing to 2.7 min.", "r²SCAN relaxation, 2 runs (12 atoms): 20 s (288 k-points, 10 steps) and 25 s (9×9×9 k-mesh, 4 steps) on 16 vCPUs (AMD EPYC).", "r²SCAN single point with band energies (12 atoms, 288 k-points, bands at 476 k-points): 25 s on 16 vCPUs (AMD EPYC).", "r²SCAN single point with density of states (12 atoms, 135 k-points, 1,080-point k-mesh for the density of states): 11 s on 16 vCPUs (AMD EPYC).", "r²SCAN+SOC single point with density of states (12 atoms, 135 k-points, 1,080-point k-mesh for the density of states): 44 s on 16 vCPUs (AMD EPYC).", "Together these used 81 vCPU-minutes."]}}